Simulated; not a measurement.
{"material": "amorphous SiO₂/largely crystalline HfO₂ with an oxide layer of 75% Gd and 25% Dy", "family": "dipole layers between amorphous silica and largely crystalline hafnia", "design": {"dopant": "Dy", "codopant": "Gd", "share": 75}, "added_cations_1e14_per_cm2": {"Dy": 1.81, "Gd": 5.44}, "method": "Learned potentials made this structure. NEP89 quenched the two films, and PET-MAD relaxed them, and then, with every mass set to 25 u, melted the middle of the stack at 5000 K, held it at 3200 K for 4.5 ps, cooled it to 1400 K in 9 ps and then to 100 K, and relaxed it. r²SCAN in VASP at 420 eV (PAW, Γ point, dipole correction) then relaxed it for up to 12 steps, towards 0.12 eV/Å. Atoms tagged 0 stayed where the potentials put them, and those tagged 2 moved as one body. A threshold shift is the vacuum step of a blank, which is the same stack with a layer of HfO₂, less this stack's. The learned potential is poor for open 4f shells, so it melted Y in place of Dy, and only the DFT relaxation tells the two apart. There Dy is trivalent, with its 4f electrons held in the core, so their levels are left out of the gap. The learned potential is poor for open 4f shells, so it melted Y in place of Gd, and only the DFT relaxation tells the two apart. There Gd is trivalent, with its 4f electrons held in the core, so their levels are left out of the gap. Our DFT code has no PAW file of Eu, Gd or Yb with 4f in the core, so VASP calculated these cells. The undoped ones are our DFT code's.", "check_against_measurements": "This method missed its check: for six elements, differences between mean shifts were 0.32 V off, where 0.25 was allowed and predicting no change gives 0.44. That supports a large change's direction, and not its size. The other quantities are unchecked. Measured with Dy alone, in other stacks: about −0.25 V from a 1 nm cap, of which an unknown share reached the interface (Van Elshocht et al., Journal of Vacuum Science and Technology B 27, 209, 2009). Measured with Gd alone, in other stacks: about −0.35 V from a cap of unknown dose, though +0.11 V without the gate's silicon overlayer (Caraveo-Frescas et al., Applied Physics Letters, 2012).", "limits": "There is no silicon channel, gate metal or fixed charge, and the layer was put at the interface by hand. The potentials have no explicit long-range electrostatics. PET-MAD's energies favour large dipoles more than r²SCAN's do, so it probably exaggerates differences between layers. The slab's free faces can set its gap. The melt's height is fixed by an assumed volume for each oxide, which the added thickness mostly repeats.", "note": "This is one small glass. Its step scatters from glass to glass by 0.6 to 1.2 V, depending on the layer, so only the mean of many is a prediction. A state's shares are of its weight inside VASP's PAW spheres, and another division would give other shares.", "caution": "Some of these results are doubtful; see the notes after them.", "zero_of_the_shifts": "The blank only adds HfO₂ to HfO₂, which should shift nothing, yet its vacuum step lies 0.26 ± 0.05 V from that of the stack with no layer, for an unknown cause. So the zero of these shifts is unsure by about that much, and those from the blank were mostly more negative than the measured ones.", "threshold_shift_of_all_cells_V": {"mean": -0.475, "standard_error": 0.069, "cells": 128, "mean_from_the_stack_with_no_layer": -0.21}, "r2SCAN": {"vacuum_step_hafnia_less_silica_eV": -1.304, "slab_gap_eV": 4.247, "highest_filled_state_shares": {"O": 0.93, "Si": 0.0, "Hf": 0.07, "Gd": 0.0, "Dy": 0.0}, "lowest_empty_state_shares": {"O": 0.14, "Si": 0.0, "Hf": 0.81, "Gd": 0.04, "Dy": 0.01}, "threshold_shift_V": -0.091, "largest_force_left_eV_per_angstrom": 0.05, "dopants": {"Dy": {"effective_coordination_number": 5.3, "oxygen_bond_angstrom": 2.277, "share_of_its_oxygens_on_Si": 0.73, "share_of_its_oxygens_on_Hf": 0.09}, "Gd": {"effective_coordination_number": 5.77, "oxygen_bond_angstrom": 2.303, "share_of_its_oxygens_on_Si": 0.33, "share_of_its_oxygens_on_Hf": 0.67}}, "Si_O_Si_bridges": 42, "oxygens_on_one_Si": 12, "O_O_bonds": 0}, "structure_from_the_learned_potentials": {"cell_angstrom": [10.5, 10.5, 29.0], "elements": "O O Si O Si O O O O O Si Si O O O O O O O Si O O Si O O O O O Si O O O O Si O Si O Si O O Si O O O Si O O O Si O Si Si Si Si Si O O O O O O O O O Si Si Si Si O Si O Si O O O Hf O O O O O O O Hf Hf O O O O O Hf Hf O O O O O O Hf Hf O O Hf O Hf O O Hf Hf O Hf Hf O O Hf O Hf O O Hf O O O O O O Hf O Hf O O Hf O O O Hf O Hf Hf O O Hf Hf O Gd O O Dy Dy O Gd Gd O Gd O O Gd O O O O Gd O O", "tags": "11101100100001111100010011001010101110101001101101000000001100000111111121221212111222211121221111211111122112211222122221212222112211121122211211111111111111111111", "positions_angstrom": [[0.931, 0.002, 15.432], [10.339, 4.561, 9.559], [1.254, 0.693, 9.274], [2.556, 7.418, 8.655], [0.096, 10.137, 14.062], [6.54, 0.474, 13.27], [2.048, 0.667, 7.828], [3.734, 3.728, 5.894], [1.21, 9.635, 9.736], [0.396, 8.59, 7.61], [4.088, 7.032, 8.304], [5.14, 9.681, 6.775], [4.251, 5.845, 7.217], [10.337, 8.556, 14.223], [2.992, 9.539, 11.805], [9.022, 0.246, 13.82], [0.386, 7.209, 9.894], [7.704, 4.648, 12.49], [7.866, 5.01, 7.505], [4.957, 4.532, 6.578], [5.914, 10.472, 7.977], [8.177, 10.489, 9.333], [1.022, 4.642, 8.468], [4.654, 8.32, 7.514], [8.349, 2.039, 10.996], [6.235, 8.846, 10.087], [7.579, 8.41, 7.806], [7.849, 2.363, 8.244], [7.652, 9.821, 13.55], [9.134, 9.117, 5.733], [7.615, 8.8, 12.292], [1.551, 3.405, 7.556], [7.02, 4.343, 9.89], [1.189, 8.236, 8.958], [2.954, 6.851, 11.525], [10.283, 5.881, 10.583], [7.894, 3.854, 14.837], [7.139, 3.821, 8.324], [4.039, 4.442, 11.31], [9.204, 5.132, 5.362], [7.758, 5.293, 14.078], [6.347, 9.361, 5.7], [3.873, 10.435, 6.102], [2.301, 5.042, 9.457], [3.363, 8.112, 12.468], [7.524, 7.031, 5.619], [0.386, 5.584, 12.022], [0.854, 0.218, 12.761], [2.306, 0.413, 6.244], [2.064, 1.28, 10.604], [7.704, 5.474, 5.956], [7.001, 9.549, 8.8], [0.225, 5.644, 5.75], [2.143, 3.384, 6.014], [7.676, 8.526, 6.18], [5.615, 3.677, 7.795], [6.231, 4.824, 5.55], [2.024, 1.841, 5.511], [4.63, 6.403, 9.658], [10.302, 1.424, 9.167], [0.423, 7.21, 5.294], [0.58, 5.734, 7.343], [1.295, 9.807, 5.578], [1.266, 4.502, 5.185], [0.193, 8.676, 6.018], [3.426, 5.646, 10.49], [7.424, 5.402, 11.027], [8.676, 1.534, 9.496], [8.714, 6.238, 10.629], [6.318, 8.144, 11.546], [3.215, 1.368, 13.053], [2.29, 0.482, 12.035], [9.211, 6.774, 21.98], [0.355, 2.477, 16.201], [7.462, 9.526, 23.754], [5.714, 8.238, 23.374], [3.876, 10.404, 20.101], [2.216, 4.254, 21.791], [2.464, 7.83, 18.444], [3.966, 1.844, 23.813], [2.376, 10.444, 17.857], [7.462, 0.333, 20.111], [5.303, 7.754, 18.959], [9.218, 2.995, 23.378], [0.463, 0.41, 22.28], [5.72, 4.246, 21.794], [0.467, 1.844, 23.807], [5.432, 0.255, 18.14], [7.746, 9.463, 17.898], [6.59, 2.802, 18.35], [9.212, 8.238, 23.373], [9.216, 9.586, 19.473], [3.959, 9.528, 23.748], [7.463, 7.086, 23.801], [1.804, 2.436, 18.491], [0.786, 6.953, 16.349], [3.94, 5.35, 20.071], [7.243, 5.365, 20.076], [7.463, 5.655, 22.274], [5.661, 7.676, 15.301], [5.59, 5.163, 17.952], [2.175, 4.616, 14.41], [5.936, 9.517, 19.711], [9.259, 1.12, 18.268], [1.952, 9.413, 19.711], [3.961, 7.088, 23.8], [3.963, 4.283, 23.746], [2.256, 4.019, 19.723], [0.514, 0.939, 17.376], [0.459, 9.529, 23.745], [3.962, 5.657, 22.274], [7.251, 6.822, 18.708], [3.947, 2.339, 16.529], [7.468, 1.842, 23.815], [3.964, 0.41, 22.286], [0.465, 4.285, 23.742], [3.982, 6.444, 18.2], [5.717, 9.496, 21.796], [2.214, 6.776, 21.976], [5.718, 2.992, 23.381], [2.216, 1.524, 21.992], [7.633, 8.222, 20.055], [5.713, 6.77, 21.984], [0.332, 8.124, 19.911], [2.211, 9.5, 21.79], [9.216, 4.249, 21.791], [2.216, 2.996, 23.376], [5.717, 1.521, 21.999], [3.767, 1.361, 18.359], [6.771, 1.513, 15.934], [9.214, 1.525, 21.994], [7.465, 0.407, 22.287], [0.706, 5.323, 19.993], [0.493, 0.217, 20.079], [7.313, 8.957, 14.868], [2.212, 8.24, 23.37], [2.304, 5.151, 17.983], [5.754, 4.041, 19.669], [0.463, 5.659, 22.269], [7.468, 4.282, 23.749], [9.208, 9.5, 21.794], [7.338, 0.99, 17.744], [0.613, 6.708, 18.483], [0.464, 7.089, 23.796], [3.54, 3.566, 13.087], [6.274, 5.907, 14.415], [4.036, 6.901, 16.279], [7.642, 2.382, 13.041], [0.752, 6.384, 13.96], [6.385, 6.545, 11.452], [9.058, 8.018, 16.173], [2.347, 8.65, 16.082], [6.921, 7.183, 16.706], [4.907, 0.86, 14.733], [4.062, 2.81, 19.722], [10.395, 9.33, 17.668], [2.022, 3.666, 16.322], [2.594, 7.862, 13.874], [9.155, 6.701, 18.066], [8.978, 6.259, 14.46], [4.431, 9.366, 15.439], [6.098, 3.633, 16.11], [5.389, 2.986, 14.05], [5.031, 8.272, 12.621]]}, "structure_after_r2SCAN": {"cell_angstrom": [10.5, 10.5, 29.0], "elements": "O O Si O Si O O O O O Si Si O O O O O O O Si O O Si O O O O O Si O O O O Si O Si O Si O O Si O O O Si O O O Si O Si Si Si Si Si O O O O O O O O O Si Si Si Si O Si O Si O O O Hf O O O O O O O Hf Hf O O O O O Hf Hf O O O O O O Hf Hf O O Hf O Hf O O Hf Hf O Hf Hf O O Hf O Hf O O Hf O O O O O O Hf O Hf O O Hf O O O Hf O Hf Hf O O Hf Hf O Gd O O Dy Dy O Gd Gd O Gd O O Gd O O O O Gd O O", "tags": "11101100100001111100010011001010101110101001101101000000001100000111111121221212111222211121221111211111122112211222122221212222112211121122211211111111111111111111", "positions_angstrom": [[1.008, -0.129, 15.258], [10.315, 4.543, 9.516], [1.249, 0.689, 9.253], [2.556, 7.418, 8.655], [0.162, 9.938, 13.927], [6.615, 0.284, 13.074], [2.048, 0.667, 7.828], [3.734, 3.728, 5.894], [1.166, 9.638, 9.726], [0.396, 8.59, 7.61], [4.088, 7.032, 8.304], [5.14, 9.681, 6.775], [4.251, 5.845, 7.217], [10.458, 8.354, 14.139], [3.03, 9.312, 11.6], [9.089, 0.015, 13.721], [0.4, 7.198, 9.9], [7.794, 4.534, 12.39], [7.866, 5.01, 7.505], [4.957, 4.532, 6.578], [5.914, 10.472, 7.977], [8.187, 10.482, 9.316], [1.022, 4.642, 8.468], [4.654, 8.32, 7.514], [8.382, 2.017, 10.961], [6.23, 8.806, 10.062], [7.579, 8.41, 7.806], [7.849, 2.363, 8.244], [7.708, 9.641, 13.418], [9.134, 9.117, 5.733], [7.71, 8.602, 12.177], [1.551, 3.405, 7.556], [7.013, 4.282, 9.878], [1.189, 8.236, 8.958], [3.028, 6.603, 11.55], [10.243, 5.867, 10.527], [7.96, 3.693, 14.72], [7.139, 3.821, 8.324], [4.175, 4.242, 11.08], [9.204, 5.132, 5.362], [7.825, 5.135, 13.964], [6.347, 9.361, 5.7], [3.873, 10.435, 6.102], [2.307, 5.018, 9.43], [3.413, 7.944, 12.377], [7.524, 7.031, 5.619], [0.318, 5.477, 11.943], [0.897, -0.027, 12.595], [2.306, 0.413, 6.244], [2.128, 1.212, 10.571], [7.704, 5.474, 5.956], [7.001, 9.549, 8.8], [0.225, 5.644, 5.75], [2.143, 3.384, 6.014], [7.676, 8.526, 6.18], [5.615, 3.677, 7.795], [6.231, 4.824, 5.55], [2.024, 1.841, 5.511], [4.655, 6.392, 9.636], [10.315, 1.436, 9.142], [0.423, 7.21, 5.294], [0.58, 5.734, 7.343], [1.295, 9.807, 5.578], [1.266, 4.502, 5.185], [0.193, 8.676, 6.018], [3.507, 5.508, 10.418], [7.444, 5.334, 10.988], [8.687, 1.527, 9.462], [8.676, 6.232, 10.533], [6.352, 8.033, 11.48], [3.283, 1.064, 12.958], [2.338, 0.252, 11.902], [9.244, 6.403, 21.682], [0.3, 2.264, 16.07], [7.494, 9.156, 23.455], [5.746, 7.867, 23.076], [3.918, 10.08, 19.821], [2.248, 3.883, 21.492], [2.498, 7.494, 18.24], [3.998, 1.473, 23.514], [2.428, 10.152, 17.634], [7.486, -0.01, 19.838], [5.328, 7.43, 18.717], [9.25, 2.624, 23.08], [0.495, 0.039, 21.981], [5.752, 3.875, 21.495], [0.5, 1.473, 23.509], [5.505, -0.044, 17.87], [7.859, 9.204, 17.601], [6.627, 2.491, 18.131], [9.244, 7.868, 23.074], [9.257, 9.275, 19.209], [3.991, 9.157, 23.45], [7.495, 6.715, 23.502], [1.87, 2.104, 18.241], [0.838, 6.602, 16.185], [3.974, 5.015, 19.809], [7.282, 5.012, 19.824], [7.496, 5.284, 21.975], [5.666, 7.448, 15.143], [5.632, 4.87, 17.73], [2.217, 4.37, 14.133], [5.958, 9.188, 19.429], [9.301, 0.82, 18.076], [1.974, 9.092, 19.432], [3.993, 6.717, 23.501], [3.996, 3.912, 23.447], [2.309, 3.685, 19.453], [0.552, 0.71, 17.208], [0.491, 9.158, 23.446], [3.994, 5.286, 21.975], [7.277, 6.468, 18.471], [4.007, 2.046, 16.301], [7.5, 1.471, 23.516], [3.996, 0.039, 21.988], [0.497, 3.914, 23.443], [4.008, 6.134, 17.953], [5.75, 9.126, 21.497], [2.246, 6.406, 21.678], [5.75, 2.621, 23.082], [2.248, 1.153, 21.693], [7.651, 7.92, 19.736], [5.745, 6.399, 21.685], [0.354, 7.811, 19.638], [2.243, 9.129, 21.492], [9.248, 3.878, 21.492], [2.249, 2.625, 23.078], [5.749, 1.15, 21.7], [3.831, 1.036, 18.109], [6.874, 1.274, 15.702], [9.246, 1.154, 21.696], [7.497, 0.036, 21.988], [0.744, 4.964, 19.731], [0.529, -0.102, 19.817], [7.285, 8.77, 14.71], [2.245, 7.869, 23.071], [2.368, 4.822, 17.746], [5.775, 3.722, 19.417], [0.495, 5.288, 21.97], [7.5, 3.912, 23.45], [9.24, 9.129, 21.495], [7.402, 0.711, 17.515], [0.636, 6.364, 18.261], [0.496, 6.718, 23.497], [3.595, 3.292, 12.819], [6.325, 5.721, 14.246], [4.068, 6.576, 16.05], [7.651, 2.237, 12.966], [0.84, 6.184, 13.838], [6.367, 6.433, 11.417], [9.075, 7.795, 15.998], [2.311, 8.428, 15.942], [6.933, 6.919, 16.518], [4.958, 0.563, 14.567], [4.102, 2.491, 19.448], [10.52, 9.068, 17.436], [2.043, 3.389, 16.041], [2.62, 7.735, 13.761], [9.182, 6.417, 17.865], [9.047, 6.088, 14.347], [4.449, 9.099, 15.371], [6.127, 3.395, 15.923], [5.468, 2.764, 13.812], [5.071, 8.16, 12.58]]}, "notes_on_the_results": {"known_limit": "Where our DFT code holds a lanthanide's 4f shell in the core, it uses pslibrary's PAW files with an added f projector. That projector was set by agreement with VASP, so a repeat in VASP isn't wholly independent. "}, "run_times": ["melt and quench of 2 cells with the learned potential PET-MAD, 64 runs (164 atoms): 1,963 to 4,196 s each on 4 vCPUs (AMD EPYC, Intel Xeon).", "r²SCAN relaxation in VASP, 128 runs (164 atoms): 984 to 3,728 s each on 16 vCPUs (AMD EPYC, Intel Xeon).", "HSE06 single point in VASP, 4 runs (164 atoms): 1,331 to 1,927 s each on 16 vCPUs (AMD EPYC, Intel Xeon)."]}